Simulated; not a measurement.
{"formula": "Pb2Te3", "space_group": "C2/c", "property": "refractive index and optical absorption", "method": {"name": "r²SCAN with spin–orbit coupling, by independent particles, with the shift that would give HSE06's gap without the coupling, and without excitons, local fields or phonons", "program": "dft", "known_error": "In our tests it missed 15 measured gaps of compounds of Tl, Pb or Bi by 0.4 eV on average, mostly too low, and eight refractive indices were 4% too high."}, "notes": ["Each transition is smeared by 0.1 eV, which limits how well an onset is placed.", "Local fields, which are strong in a molecule or a molecular ion, would lower the index most along its bonds, and can halve the birefringence.", "The remaining notes are on the crystal's structure and ground state.", "The ground state's two gaps alone don't show whether spin–orbit coupling has inverted the bands.", "Without spin–orbit coupling, the gap in r²SCAN+rVV10 of a compound of Pb, Bi or Po can be far wider than the real one, as it is in PbTe and Bi₂Te₃.", "With spin–orbit coupling a gap in r²SCAN+rVV10 is usually too narrow, unless the bands are inverted, so it needn't be nearer the real one than the gap without."], "values": {"refractive_index_at_long_wavelengths": 4.76, "electronic_permittivity": 22.6, "refractive_index_at_589_nm": 4.49, "refractive_index_at_589_nm_by_polarisation": {"at 14° from c": 4.36, "at 32° from a": 4.26, "along b": 4.85}, "birefringence_at_long_wavelengths": 0.53, "birefringence_at_589_nm": 0.593, "abbe_number": null, "onset_of_direct_absorption_at_1_per_μm_eV": 0.6, "onset_above_band_gap_eV": 0.11, "onset_of_direct_absorption_at_10_per_μm_eV": 1.16, "direct_absorption_at_589_nm_per_μm": 57, "efficiency_of_an_ideal_solar_cell_0.5_μm_thick_by_direct_absorption_percent": 13.7}, "structure": {"cell": {"a": 10.851, "b": 6.929, "c": 9.531, "beta": 108.24}, "sites": [["Pb", "8f", 0.1175, 0.1962, 0.1204], ["Te", "4e", 0, 0.8515, 0.25], ["Te", "8f", 0.166, 0.4003, 0.4332]], "relaxed_in": "r²SCAN+rVV10", "starting_structure": "a calculated one from the Alexandria database"}, "ground_state": {"method": "r²SCAN+rVV10", "program": "dft", "energy_above_hull_meV_per_atom": 78, "magnetic_order": "none"}, "notes_on_the_results": {"notes": ["Every transition is moved up by 0.21 eV, which without the coupling would make the least direct gap 0.84 eV, as in HSE06. The coupling narrows r²SCAN's least direct gap by 0.30 eV, to 0.33 eV, which the shift makes 0.54 eV. It narrows r²SCAN's band gap by 0.33 eV, and the same change turns the 0.82 eV in HSE06 into 0.49 eV.", "The polarisations' onsets lie close together: their spread, from where one reaches 1 per μm to where all do, is 0.06 eV.", "Up to 8 eV, the mean ε₂, smoothed, has a peak of 26 at 1.9 eV.", "Light of 589 nm lies above the direct gap, so the index there is the real part of a complex one, which we haven't tested and which can change fast with the wavelength. The mean index doesn't rise from 656 nm to 486, where it is 4.87 and 3.97, so it has no Abbe number.", "Sunlight (AM1.5G) offers 66.8 mA/cm² above the band gap of 0.49 eV, of which a film 500 nm thick on a mirror, with no reflection at its front, absorbs 62.8. With only the radiative loss of a perfect absorber with that gap, a film's efficiency would be 13.7%.", "Without the coupling, by the same functional and shift, absorption would reach 1 per μm at 0.94 eV, which is 0.12 eV above its band gap of 0.82 eV; the spread between polarisations would be 0.22 eV; at 589 nm the absorption would be 45 per μm and the index 5.28; a film's efficiency would be 24.9%."]}, "run_times": {"this_property": ["r²SCAN single point, 2 runs (10 atoms): 8 s (30 k-points) and 19 s (120 k-points) on 4 vCPUs (AMD EPYC).", "r²SCAN single point with band energies, 3 runs (10 atoms, 72 k-points): from 9 s (bands at 44 k-points) to 14 s (bands at 130 k-points) on 16 vCPUs (AMD EPYC), summing to 32 s.", "r²SCAN single point with band energies (10 atoms, 72 k-points, bands at 21 k-points): 14 s on 4 vCPUs (AMD EPYC).", "HSE06 single point with band energies (10 atoms, 48 k-points, bands at 9 k-points): 48 s on 16 vCPUs (AMD EPYC).", "r²SCAN+SOC single point with band energies (10 atoms, 48 k-points, with a search for the band edges over many further k-points): 20 s on 16 vCPUs (AMD EPYC).", "r²SCAN+SOC ground state and band symmetries (10 atoms, 4×4×4 k-mesh): 79 s on 16 vCPUs (AMD EPYC).", "r²SCAN+SOC single point with independent-particle optics (10 atoms, 108 k-points, 864-point k-mesh for the optics, 118 empty bands): 62 min on 16 vCPUs (AMD EPYC).", "r²SCAN single point with independent-particle optics (10 atoms, 108 k-points, 864-point k-mesh for the optics, 59 empty bands): 1.9 min on 16 vCPUs (AMD EPYC).", "r²SCAN single point with independent-particle optics (10 atoms, 108 k-points, 59 empty bands): 9.4 min on 4 vCPUs (AMD EPYC).", "Together these used 19 vCPU-hours."]}}